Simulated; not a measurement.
{"material": "amorphous In₅₄Ga₃₆W₁₀ oxide", "family": "amorphous oxide semiconductors", "design": {"base": "In", "second": "W", "second_percent": 10, "third": "Ga", "third_percent": 36, "fourth": null, "fourth_percent": 0}, "nominal_atomic_percent": {"Ga": 13.58, "In": 20.38, "O": 62.26, "W": 3.77}, "method": "One cell of this glass, which learned potentials quenched from the melt and DFT then relaxed. One cell's values scatter about the glass's. Springs kept the hot anions from pairing. So fast a quench leaves more disorder than a real glass has, and the composition may really crystallise or unmix. VASP then calculated the cells in r²SCAN+rVV10 at one k-point, without spin. A cell counts as relaxed if no force is over 0.15 eV/Å. A learned potential proposes how the ions follow a strain or a field, and directions in which it slides are pinned. That can leave one cell's modulus a fifth too high. The moduli are Voigt's averages, an upper bound. Neighbours are counted within 1.32 times the cation's usual distance to its three nearest anions, and their means are over the cations. The mean bond length averages each kind of bond's median. The formation energy is from the elements' crystals and molecules, whose runs had their own cutoff and k-meshes, with no correction. The electrons' responses are plain r²SCAN's. The spectrum is of independent electrons on a finer mesh, with the empty bands raised by HSE06's shift. Tauc's line is fitted where α is 30,000 to 200,000 per cm, and no gap is given where it ends well below the cells' lowest transitions. The index is at 633 nm, from ε∞ in a finite field, with that spectrum's dispersion.", "check_against_measurements": {"summary": "Against measurements on dense films and bulk glasses of oxides and oxynitrides, this method's mean error, and its root-mean-square error in a change, were: density 1% low and 5% (45 cases); Young's modulus 18% low and 21% (29 cases); index 1% high and 3% (34 cases); dielectric constant κ 3% low and 37% (76 cases); Tauc gap 13% low and 23% (31 cases, and 1 with no value). Over amorphous materials of all sorts, they were 1% high and 2% for 50 bond lengths, and 1% high and 13% for 53 coordination numbers. No formation energy or thermal conductivity was compared.", "properties": {"density": {"bar": "met", "least_change_taken_as_resolved": "12%"}, "Young's modulus": {"bar": "missed, with an error in a change of 21% (23% among films), against a bar of 11% and 64% for predicting no change", "least_change_taken_as_resolved": "26%"}, "refractive index": {"bar": "missed, with an error in a change of 4.1% among films, against a bar of 3.5% and 19% for predicting no change", "least_change_taken_as_resolved": "7%"}, "dielectric constant κ": {"bar": "missed, with an error in a change of 37% (45% among films), against a bar of 15% and 90% for predicting no change", "least_change_taken_as_resolved": "57%"}, "mean bond length": {"bar": "missed, with an error in a change of 2.7% among films, against a bar of 2% and 22% for predicting no change", "least_change_taken_as_resolved": "4%"}, "mean coordination number": {"bar": "missed, with an error in a change of 13% (15% among films), against a bar of 10% and 69% for predicting no change", "least_change_taken_as_resolved": "17%"}}}, "atoms_in_the_cell": {"Ga": 14, "In": 20, "O": 63, "W": 4}, "density_g_per_cm3": 6.427, "youngs_modulus_gpa": 92.666, "mean_coordination": 5.132, "mean_bond_length_angstrom": 2.029, "formation_energy_ev_per_atom": -1.929, "bulk_modulus_gpa": 82.596, "shear_modulus_gpa": 35.287, "failures": [], "structure_from_the_learned_potential": {"cubic_cell_side_angstrom": 10.931, "positions_angstrom": {"Ga": [[7.301, 3.659, 2.391], [1.508, 2.328, 8.468], [6.315, 8.81, 5.067], [8.273, 9.765, 9.115], [7.663, 0.83, 0.455], [1.819, 0.368, 2.509], [0.362, 10.318, 8.577], [4.596, 9.8, 2.75], [8.903, 6.86, 0.715], [5.035, 7.038, 7.265], [7.213, 9.061, 1.081], [4.66, 1.689, 1.406], [2.328, 7.91, 1.879], [2.544, 6.442, 5.098]], "In": [[5.031, 7.238, 0.104], [8.371, 6.474, 8.322], [0.789, 0.97, 5.548], [8.829, 10.065, 6.217], [5.878, 5.498, 4.345], [8.969, 0.336, 3.145], [6.76, 3.595, 10.255], [0.755, 7.134, 9.784], [9.054, 1.993, 7.938], [3.67, 4.683, 2.117], [0.634, 8.761, 4.528], [3.694, 9.601, 6.295], [10.671, 9.831, 0.86], [6.133, 3.849, 7.106], [3.066, 3.245, 5.178], [5.675, 0.604, 8.058], [9.891, 2.834, 0.077], [8.959, 3.108, 4.885], [5.992, 1.259, 4.657], [8.859, 6.697, 4.308]], "O": [[5.478, 8.743, 1.575], [4.82, 0.683, 2.958], [5.78, 8.709, 6.855], [0.76, 7.08, 5.98], [9.944, 10.126, 9.82], [2.78, 9.665, 2.501], [7.351, 10.69, 2.012], [9.207, 6.069, 6.427], [0.165, 10.379, 2.953], [1.673, 4.635, 2.935], [7.143, 7.256, 0.162], [9.634, 6.162, 2.243], [7.671, 2.52, 6.466], [1.76, 0.553, 8.986], [0.319, 5.57, 8.209], [9.66, 6.733, 9.99], [4.642, 9.099, 4.416], [3.441, 7.439, 6.397], [5.746, 4.625, 2.42], [2.647, 3.311, 9.497], [1.581, 0.038, 0.591], [2.003, 2.19, 6.714], [10.513, 5.375, 4.367], [7.522, 4.654, 8.626], [4.057, 10.246, 8.6], [5.606, 2.548, 8.71], [7.074, 10.191, 10.412], [6.183, 5.844, 6.415], [9.529, 8.699, 4.766], [9.005, 8.641, 1.356], [8.559, 8.495, 7.843], [6.354, 2.159, 0.893], [1.691, 10.017, 5.799], [8.216, 1.987, 9.908], [0.82, 7.954, 0.826], [4.024, 4.638, 7.556], [10.369, 3.573, 6.389], [10.192, 3.09, 3.008], [3.802, 5.296, 4.264], [10.725, 2.567, 9.076], [1.786, 4.812, 5.804], [2.003, 1.567, 3.932], [9.5, 0.99, 1.109], [8.225, 4.082, 0.84], [1.84, 7.385, 3.611], [2.471, 6.003, 9.811], [10.394, 0.228, 7.241], [7.583, 2.124, 3.478], [4.922, 6.597, 9.042], [4.787, 0.497, 6.207], [7.74, 0.134, 7.845], [6.921, 7.379, 4.103], [3.374, 8.766, 10.812], [1.488, 8.992, 9.093], [4.128, 0.468, 0.048], [7.868, 4.705, 4.008], [0.104, 4.419, 0.768], [3.577, 6.622, 1.45], [9.705, 0.99, 4.95], [3.284, 2.768, 1.631], [7.277, 10.406, 4.845], [4.865, 4.6, 10.659], [5.165, 3.155, 5.241]], "W": [[2.963, 10.343, 10.119], [10.883, 4.679, 2.585], [0.064, 5.394, 6.463], [3.655, 4.796, 9.299]]}}, "structure_relaxed_by_dft": {"cubic_cell_side_angstrom": 10.903, "positions_angstrom": {"Ga": [[7.28, 3.638, 2.367], [1.514, 2.328, 8.473], [6.301, 8.783, 5.07], [8.256, 9.749, 9.077], [7.653, 0.832, 0.441], [1.838, 0.407, 2.505], [0.375, 10.289, 8.542], [4.581, 9.759, 2.773], [8.869, 6.813, 0.698], [5.018, 7.018, 7.242], [7.178, 9.029, 1.068], [4.659, 1.647, 1.384], [2.322, 7.888, 1.851], [2.536, 6.437, 5.081]], "In": [[5.006, 7.167, 0.129], [8.293, 6.476, 8.267], [0.79, 1.004, 5.546], [8.813, 10.062, 6.193], [5.866, 5.475, 4.331], [8.946, 0.332, 3.13], [6.735, 3.603, 10.224], [0.732, 7.092, 9.758], [9.037, 2.028, 7.908], [3.65, 4.61, 2.099], [0.643, 8.772, 4.501], [3.673, 9.603, 6.32], [10.644, 9.805, 0.86], [6.115, 3.833, 7.087], [3.086, 3.265, 5.223], [5.661, 0.582, 8.09], [9.869, 2.858, 0.082], [8.934, 3.104, 4.862], [5.989, 1.262, 4.669], [8.842, 6.696, 4.273]], "O": [[5.453, 8.687, 1.595], [4.818, 0.676, 2.963], [5.79, 8.69, 6.87], [0.727, 7.08, 5.972], [9.927, 10.103, 9.794], [2.757, 9.642, 2.525], [7.333, 10.662, 1.994], [9.172, 6.048, 6.399], [0.167, 10.376, 2.94], [1.684, 4.596, 2.928], [7.108, 7.223, 0.14], [9.614, 6.167, 2.25], [7.639, 2.51, 6.431], [1.777, 0.547, 8.964], [0.338, 5.533, 8.197], [9.604, 6.712, 9.927], [4.606, 9.071, 4.449], [3.411, 7.431, 6.404], [5.715, 4.597, 2.408], [2.654, 3.312, 9.499], [1.605, 0.022, 0.582], [2.025, 2.194, 6.721], [10.491, 5.344, 4.356], [7.521, 4.625, 8.59], [4.045, 10.163, 8.567], [5.561, 2.55, 8.703], [7.028, 10.171, 10.361], [6.192, 5.837, 6.403], [9.504, 8.694, 4.737], [8.976, 8.612, 1.327], [8.567, 8.485, 7.795], [6.352, 2.175, 0.9], [1.668, 10.008, 5.818], [8.194, 2.005, 9.876], [0.79, 7.917, 0.82], [4.005, 4.623, 7.508], [10.336, 3.537, 6.381], [10.164, 3.072, 2.975], [3.795, 5.283, 4.26], [10.702, 2.583, 9.071], [1.769, 4.807, 5.791], [2.014, 1.595, 3.943], [9.491, 1.003, 1.098], [8.211, 4.125, 0.823], [1.812, 7.359, 3.592], [2.476, 6.003, 9.783], [10.371, 0.266, 7.229], [7.571, 2.11, 3.459], [4.93, 6.555, 9.017], [4.781, 0.523, 6.223], [7.725, 0.158, 7.82], [6.894, 7.359, 4.084], [3.346, 8.702, 10.826], [1.495, 8.951, 9.074], [4.165, 0.431, 0.013], [7.851, 4.697, 3.984], [0.11, 4.469, 0.742], [3.549, 6.56, 1.466], [9.678, 0.991, 4.937], [3.234, 2.685, 1.593], [7.257, 10.384, 4.823], [4.849, 4.609, 10.663], [5.175, 3.167, 5.213]], "W": [[2.95, 10.284, 10.097], [10.863, 4.671, 2.574], [0.055, 5.388, 6.447], [3.659, 4.795, 9.266]]}}, "run_times": ["melt and quench on the learned potential PET-MAD-S 1.6 (with VASP's single points, to correct its pressure), 6 runs (97 to 101 atoms): 2,193 to 4,907 s each on 16 vCPUs (AMD EPYC, Intel Xeon).", "r²SCAN+rVV10 relaxation in VASP, 6 runs (97 to 101 atoms): 3,588 to 5,493 s each on 16 vCPUs (AMD EPYC, Intel Xeon).", "r²SCAN response to a field in VASP, 4 runs (97 to 101 atoms): 2,040 to 4,714 s each on 16 vCPUs (AMD EPYC).", "r²SCAN+rVV10 force constants in VASP, 4 runs (97 to 101 atoms): 1,149 to 1,914 s each on 16 vCPUs (AMD EPYC, Intel Xeon).", "r²SCAN+rVV10 elastic constants in VASP, 6 runs (97 to 101 atoms): 1,462 to 3,930 s each on 16 vCPUs (AMD EPYC, Intel Xeon).", "HSE06 levels in VASP, 4 runs (97 to 101 atoms): 257 to 471 s each on 16 vCPUs (AMD EPYC, Intel Xeon).", "r²SCAN optical spectrum in VASP, 4 runs (97 to 101 atoms): 1,190 to 1,967 s each on 16 vCPUs (AMD EPYC, Intel Xeon)."]}